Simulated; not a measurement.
{"formula": "YInTe3", "space_group": "Ama2", "property": "barrier to an ion's migration", "of": {"ion": "Te", "charge": -2, "mechanism": "vacancy", "path": "the easiest"}, "method": {"name": "a search for hops in the learned potential PET-MAD, which gave no path to be calculated in r²SCAN+rVV10", "program": "UPET 0.3.1 and ASE 3.30", "known_error": "For doubly charged ions in crystals without moments we have compared only four barriers with measurements, which plain r²SCAN missed by 0.1 to 0.3 eV, three of them too low."}, "notes": ["Within one search, any second potential only recalculates the energies, with no atom moved, and its figures aren't given here.", "The values leave out spin–orbit coupling.", "The remaining notes are on the crystal's structure and ground state.", "Without spin–orbit coupling, a narrow gap in r²SCAN+rVV10 of a compound of Sb, Te, Hg or Tl can be too wide as well as too narrow.", "With spin–orbit coupling a gap in r²SCAN+rVV10 is usually too narrow, so it needn't be nearer the real one than the gap without."], "caution": "Some of these results are doubtful; see the notes after them.", "structure": {"cell": {"a": 4.418, "b": 23.582, "c": 7.241}, "sites": [["Y", "4b", 0.25, 0.1684, 0], ["In", "4b", 0.25, 0.3759, 0.0702], ["Te", "4b", 0.25, 0.0679, 0.7297], ["Te", "4b", 0.25, 0.2709, 0.2661], ["Te", "4b", 0.25, 0.3966, 0.6966]], "relaxed_in": "r²SCAN+rVV10", "starting_structure": "a calculated one from the Alexandria database"}, "values": {"barrier_eV": null}, "ground_state": {"method": "r²SCAN+rVV10", "program": "dft", "energy_above_hull_meV_per_atom": 41, "magnetic_order": "none"}, "notes_on_the_results": {"notes": ["No barrier is given, since in the learned potential PET-MAD the atoms round the vacancy rearrange too far for it to be followed from site to site, which can be a sign that the crystal itself is unstable. That rests on structures that the potential relaxed and DFT didn't."]}, "run_times": {"this_property": ["The learned potential PET-MAD, relaxations and nudged elastic bands for a vacancy's hops, unfinished (79 atoms): 2.6 min on 16 vCPUs (AMD EPYC)."]}}